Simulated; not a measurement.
{"formula": "Cu4O(PO4)2", "space_group": "Pnma", "property": "orbital make-up of the electronic states", "method": {"name": "r²SCAN+U (U = 3 eV on Cu), with Löwdin's projections of the states", "program": "our DFT code", "known_error": "In our tests on eleven compounds of Cr to Ni, VASP's U, which acts on other orbitals than our DFT code's, gave the d states 1 to 9 points more of the valence edge, in one made the lowest empty state another band's, and moved the d states' centre up by up to 0.4 eV and the anion's p down by up to 0.6 in the five where those were compared, while another choice of orbitals often changes a share by 10 to 60% of itself."}, "notes": ["Our DFT code projects the states on free atoms' orbitals, made orthogonal by Löwdin's method, and our own script averages over energy, so counts and shares are approximate.", "A shell's centre is the mean energy of the middle 80% of its filled states, over all its element's atoms, and its marks are the means around their 10% and 90% points. Its count includes its share of the bonds, so a formally empty shell has one too.", "What a shell has below the lowest energy that is counted, as in the 2s bands of N, O and F, is left out, so its count can be short.", "Energies are from the valence-band top, and states are counted down to −12 eV. A shell may have gaps between its marks, so its centre is a mean and needn't be a level. Weight in a distant band can pull a mark far out, and the centre too.", "The U lowers the filled states of the shell that it acts on and raises the empty ones, so these figures depend on its size.", "The shares of the highest filled and the lowest empty state are means over any states that are degenerate with them. Those within 0.3 eV can differ, since a flatter band nearby can outweigh that state.", "The rest of the states lies in shells that aren't named, such as most elements' outer s, or in no orbital, as between the atoms. Most metals' empty p shells aren't projected on, so their neighbours' counts and shares take in part of that weight.", "The remaining notes are on the crystal's structure and ground state.", "In our tests on ten oxides and oxychlorides of divalent Cu, the gap in r²SCAN with a U missed measured ones by 0.4 eV on average, and was from 1.0 too narrow to 0.4 too wide.", "r²SCAN+U can choose the wrong magnetic order, or give one to a crystal that really has none."], "caution": "The crystal's structure or ground state is in some doubt; see the notes after the results.", "structure": {"cell": {"a": 8.101, "b": 6.241, "c": 13.505}, "sites": [["Cu", "4c", 0.0698, 0.25, 0.0847], ["Cu", "4c", 0.3574, 0.25, 0.9435], ["Cu", "8d", 0.1451, 0.0055, 0.6562], ["P", "4c", 0.1566, 0.25, 0.4192], ["P", "4c", 0.4976, 0.25, 0.658], ["O", "4c", 0.092, 0.25, 0.5282], ["O", "4c", 0.0978, 0.25, 0.7433], ["O", "4c", 0.1206, 0.25, 0.9286], ["O", "4c", 0.3015, 0.25, 0.0882], ["O", "4c", 0.3413, 0.25, 0.4201], ["O", "8d", 0.0926, 0.0454, 0.366], ["O", "8d", 0.1104, 0.548, 0.153]], "relaxed_in": "r²SCAN+U (U = 3 eV on Cu)", "starting_structure": "a calculated one from the Materials Project"}, "values": {"filled_shells": {"Cu 3d": {"electrons_per_atom": 9.2, "centre_eV": -3.3, "lower_mark_eV": -5.6, "upper_mark_eV": -1.3}, "P 3p": {"electrons_per_atom": 1.0, "centre_eV": -5.63, "lower_mark_eV": -7.1, "upper_mark_eV": -2.4}, "O 2p": {"electrons_per_atom": 5.1, "centre_eV": -3.39, "lower_mark_eV": -7.1, "upper_mark_eV": -0.7}}, "shares_within_0.3_eV_of_the_valence_band_top_percent": {"O 2p": 74, "Cu 3d": 22, "the rest": 3}, "shares_within_0.3_eV_of_the_conduction_band_bottom_percent": {"Cu 3d": 72, "O 2p": 21, "P 3p": 1, "the rest": 7}, "shares_of_the_highest_filled_state_percent": {"O 2p": 79, "Cu 3d": 19, "the rest": 2}, "shares_of_the_lowest_empty_state_percent": {"Cu 3d": 74, "O 2p": 14, "P 3p": 2, "the rest": 10}, "other_spins_edge_below_the_valence_band_top_eV": 0.08, "other_spins_edge_above_the_conduction_band_bottom_eV": 0.26, "top_and_bottom_have_opposite_spins": true}, "ground_state": {"method": "r²SCAN+U", "program": "our DFT code", "energy_above_hull_meV_per_atom": 3, "magnetic_order": "ferrimagnetic", "kind_of_order_is_decided_in_this_method": false}, "notes_on_the_results": {"notes": ["The remaining notes are on the crystal's structure and ground state.", "The magnetic order is undecided, since the lowest states are too close to rank with confidence.", "The gap depends on the order: in r²SCAN+U and on the same k-points, another state, with opposed spins and no net moment, has a gap that is 0.07 eV wider.", "In its magnetic order, a distortion shifts atoms by up to 0.02 Å, which is averaged out in the structure that is given.", "The electrons with a U may settle in several states, and this is the lowest that a search found in this cell."]}, "run_times": {"this_property": ["Our DFT code, r²SCAN+U single point with density of states (60 atoms, 36 k-points, 252-point k-mesh for the density of states, spin-polarised): 19 min on 16 vCPUs (AMD EPYC)."]}}